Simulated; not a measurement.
{"material": "amorphous SiO₂/largely crystalline HfO₂ with an oxide layer of 50% Nb and 50% Sc, at 10.9×10¹⁴ cations/cm²", "family": "thinner and thicker dipole layers between amorphous silica and largely crystalline hafnia", "design": {"dopant": "Nb", "codopant": "Sc", "share": 50, "cations": 12}, "added_cations_1e14_per_cm2": {"Nb": 5.44, "Sc": 5.44}, "method": "Learned potentials made this structure. NEP89 quenched the two films, and PET-MAD relaxed them, and then, with every mass set to 25 u, melted the middle of the stack at 5000 K, held it at 3200 K for 4.5 ps, cooled it to 1400 K in 9 ps and then to 100 K, and relaxed it. r²SCAN at 500 eV (PAW, Γ point, dipole correction) then relaxed it for up to 12 steps, towards 0.12 eV/Å. Atoms tagged 0 stayed where the potentials put them, and those tagged 2 moved as one body. The undoped stacks' and crystalline oxides' values were calculated beforehand in the DFT code, with the same PAW files. A threshold shift is the vacuum step of a blank, which is the same stack with a layer of HfO₂, less this stack's. The blank's layer has as many cations as this one. What HSE06 adds to the blank is taken from a blank with eight. No cell was tested for whether bonds still join the silica to the hafnia.", "check_against_measurements": "At this dose the method failed its check. With La, Al and Y, mean shifts from the blank were 0.37 V off, where predicting no shift gives 0.29, though the three came out in the measured order. From the stack with no layer, which wasn't the check's zero, they were 0.20 V off. The measured values were interpolated or scaled from other doses, and the other elements and quantities are unchecked at this one. No measured shift was compared for Nb. Measured with Sc alone, in other stacks: −0.05 V for a whole film of its oxide, with fixed charge taken out (Adachi et al., ECS Transactions 11(4), 157, 2007).", "limits": "There is no silicon channel, gate metal or fixed charge, and the layer was put at the interface by hand. The potentials have no explicit long-range electrostatics. PET-MAD's energies favour large dipoles more than r²SCAN's do, so it probably exaggerates differences between layers. The slab's free faces can set its gap. The melt's height is fixed by an assumed volume for each oxide, which the added thickness mostly repeats.", "note": "This is one small glass. Its step scatters from glass to glass by 0.6 to 1.2 V, depending on the layer, so only the mean of many is a prediction. A state's shares are as the DFT code divides it among the atoms, and another division would give other shares.", "zero_of_the_shifts": "The blank only adds HfO₂ to HfO₂, which should shift nothing, yet its vacuum step lies 0.41 ± 0.05 V from that of the stack with no layer, for an unknown cause. So the zero of these shifts is unsure by about that much, and those from the blank were mostly more negative than the measured ones. This layer's mean shift is negative from the blank and positive from the stack with no layer, so the calculation doesn't show which way it moves a threshold.", "threshold_shift_of_all_cells_V": {"mean": -0.199, "standard_error": 0.065, "cells": 128, "mean_from_the_stack_with_no_layer": 0.211}, "r2SCAN": {"vacuum_step_hafnia_less_silica_eV": -0.858, "slab_gap_eV": 3.387, "highest_filled_state_shares": {"O": 0.94, "Si": 0.0, "Hf": 0.03, "Sc": 0.02, "Nb": 0.01}, "lowest_empty_state_shares": {"O": 0.3, "Si": 0.0, "Hf": 0.04, "Sc": 0.05, "Nb": 0.61}, "threshold_shift_V": -0.541, "largest_force_left_eV_per_angstrom": 0.11, "dopants": {"Nb": {"effective_coordination_number": 4.9, "oxygen_bond_angstrom": 1.932, "share_of_its_oxygens_on_Si": 0.0, "share_of_its_oxygens_on_Hf": 0.61}, "Sc": {"effective_coordination_number": 4.84, "oxygen_bond_angstrom": 2.067, "share_of_its_oxygens_on_Si": 0.15, "share_of_its_oxygens_on_Hf": 0.56}}, "Si_O_Si_bridges": 46, "oxygens_on_one_Si": 4, "O_O_bonds": 0}, "structure_from_the_learned_potentials": {"cell_angstrom": [10.5, 10.5, 31.0], "elements": "O Si O O O Si Si Si Si O O Si O O Si O O Si O O O Si O O O O O Si Si Si O O O O O Si O Si O Si O O O Si Si O O O Si Si O O Si O Si O O O O O O Si O O Si O O O O O O Si Hf O O Hf O Hf O Hf O O Hf O Hf O O O O O Hf Hf Hf O O Hf O O O Hf O Hf O Hf O O O O Hf Hf Hf Hf O Hf O O O Hf O O O O O Hf O Hf O O O O Hf O O O O Hf O O O O O Hf O O Sc O Sc O O O Sc Sc Nb O Nb O O Nb O O O O Sc O Nb O O O Nb O O O O Nb O O O O Sc O", "tags": "000101101000011110101101111000110100010111000001100111101000011001010111222211211122221111112221221122221111221112222112212122111112211121222211111111111111111111111111111111111111", "positions_angstrom": [[9.705, 2.914, 5.52], [5.353, 4.503, 6.931], [2.316, 9.972, 6.045], [6.233, 3.369, 10.725], [0.91, 6.389, 7.861], [9.211, 6.137, 12.267], [3.777, 1.313, 13.608], [0.956, 6.766, 6.262], [1.583, 7.143, 11.898], [6.154, 0.969, 8.127], [7.594, 1.298, 5.958], [10.492, 2.656, 8.671], [0.578, 3.699, 7.575], [7.322, 8.546, 10.387], [4.83, 2.607, 11.124], [1.552, 7.278, 10.279], [1.866, 10.148, 10.591], [9.18, 1.547, 6.297], [5.5, 10.231, 10.369], [6.654, 5.392, 6.552], [1.325, 3.432, 11.806], [1.651, 9.991, 12.183], [1.204, 1.643, 9.048], [0.015, 9.949, 12.519], [8.137, 6.399, 13.418], [4.849, 1.596, 12.384], [9.502, 4.535, 12.313], [7.882, 5.614, 7.557], [3.874, 9.891, 6.582], [2.011, 6.292, 9.046], [0.122, 6.947, 12.569], [6.349, 6.101, 10.254], [5.508, 2.968, 6.414], [2.462, 5.823, 12.227], [10.183, 0.298, 5.947], [0.75, 9.684, 6.51], [4.953, 0.424, 5.879], [7.618, 7.082, 9.868], [9.308, 1.839, 7.895], [2.45, 4.47, 11.312], [9.862, 0.159, 10.13], [3.89, 3.846, 11.528], [0.666, 5.363, 5.438], [6.073, 1.426, 6.561], [3.725, 6.947, 6.744], [9.153, 5.271, 6.713], [5.13, 4.514, 8.552], [2.191, 4.848, 9.75], [10.226, 3.324, 11.568], [10.303, 4.247, 6.254], [4.221, 5.457, 6.286], [9.931, 3.38, 9.983], [0.836, 0.12, 9.441], [7.873, 0.112, 11.809], [6.319, 4.587, 9.656], [3.804, 10.355, 8.146], [9.684, 1.928, 12.157], [2.442, 7.147, 5.808], [4.506, 8.368, 6.507], [0.769, 9.697, 8.144], [0.193, 8.203, 6.045], [6.625, 9.611, 11.384], [6.099, 9.106, 12.806], [7.91, 7.113, 8.208], [4.909, 0.551, 9.096], [2.234, 8.5, 12.572], [7.689, 4.542, 8.778], [4.264, 1.868, 9.799], [3.37, 6.848, 8.34], [3.541, 2.662, 14.409], [8.88, 6.526, 10.722], [9.432, 0.406, 11.665], [0.891, 6.626, 25.123], [0.882, 2.624, 23.555], [0.891, 5.149, 23.739], [4.389, 1.372, 25.135], [9.321, 1.328, 21.632], [1.399, 9.878, 18.206], [2.64, 5.476, 25.555], [1.047, 1.329, 21.465], [9.624, 9.146, 21.894], [4.798, 2.766, 19.375], [6.138, 4.036, 24.029], [6.141, 0.224, 25.562], [0.887, 1.369, 25.135], [7.887, 10.403, 23.741], [8.272, 5.59, 17.354], [3.21, 1.31, 21.342], [6.522, 1.436, 21.096], [3.148, 9.33, 17.173], [4.266, 3.14, 21.266], [4.382, 9.932, 21.198], [7.889, 6.625, 25.126], [4.385, 7.873, 23.548], [0.889, 10.404, 23.734], [5.12, 4.484, 17.935], [2.638, 2.666, 25.51], [7.884, 2.626, 23.55], [6.936, 1.16, 14.572], [8.036, 10.23, 21.374], [6.141, 7.915, 25.503], [7.888, 1.374, 25.134], [4.39, 10.4, 23.746], [2.639, 4.034, 24.034], [9.6, 4.045, 21.947], [0.84, 10.4, 20.14], [0.893, 2.737, 20.113], [5.229, 4.941, 16.038], [6.138, 9.287, 24.031], [9.638, 9.29, 24.02], [6.395, 1.476, 18.855], [3.383, 8.776, 15.236], [4.111, 5.195, 20.193], [4.389, 6.62, 25.13], [2.632, 7.918, 25.5], [9.631, 2.67, 25.511], [7.884, 7.875, 23.54], [0.759, 4.742, 21.002], [2.509, 3.906, 21.909], [9.64, 5.48, 25.553], [4.388, 5.149, 23.74], [9.854, 0.762, 14.714], [9.639, 7.921, 25.49], [5.722, 6.293, 20.875], [4.385, 2.622, 23.55], [2.637, 9.286, 24.026], [7.948, 10.457, 19.398], [3.178, 3.821, 17.253], [6.466, 5.526, 19.19], [6.194, 9.453, 21.926], [5.076, 8.783, 17.987], [9.64, 0.226, 25.551], [6.139, 5.474, 25.554], [1.616, 6.536, 21.056], [4.62, 7.915, 20.264], [7.965, 2.919, 21.412], [2.634, 0.224, 25.554], [6.997, 8.047, 18.098], [7.888, 5.153, 23.738], [0.891, 7.875, 23.537], [6.136, 2.666, 25.504], [9.637, 4.037, 24.034], [1.801, 4.817, 19.223], [4.188, 6.717, 18.026], [3.492, 4.458, 15.251], [4.837, 10.398, 19.336], [6.3, 9.756, 14.675], [8.557, 3.712, 15.428], [9.872, 7.002, 15.441], [1.405, 4.838, 15.27], [0.967, 8.431, 21.282], [10.014, 9.287, 15.07], [2.749, 6.551, 19.214], [9.674, 5.464, 19.745], [8.351, 6.588, 19.1], [9.33, 8.172, 18.771], [6.112, 4.156, 21.817], [1.644, 3.09, 18.179], [2.043, 8.338, 19.405], [0.076, 3.355, 17.39], [8.025, 2.826, 19.465], [2.617, 9.3, 21.946], [8.297, 5.743, 15.297], [4.279, 10.497, 14.472], [8.238, 9.521, 17.67], [1.518, 6.671, 17.576], [1.366, 8.668, 15.255], [5.25, 8.469, 15.911], [8.465, 1.794, 15.305], [3.081, 6.773, 15.069], [6.467, 3.043, 17.502], [2.378, 0.663, 12.983], [8.072, 9.21, 15.727], [1.223, 6.564, 15.768], [10.214, 9.782, 17.118], [7.543, 7.108, 20.758], [8.454, 1.364, 17.117], [1.98, 1.261, 18.009], [8.514, 3.59, 17.672], [6.362, 10.396, 17.406]]}, "structure_after_r2SCAN": {"cell_angstrom": [10.5, 10.5, 31.0], "elements": "O Si O O O Si Si Si Si O O Si O O Si O O Si O O O Si O O O O O Si Si Si O O O O O Si O Si O Si O O O Si Si O O O Si Si O O Si O Si O O O O O O Si O O Si O O O O O O Si Hf O O Hf O Hf O Hf O O Hf O Hf O O O O O Hf Hf Hf O O Hf O O O Hf O Hf O Hf O O O O Hf Hf Hf Hf O Hf O O O Hf O O O O O Hf O Hf O O O O Hf O O O O Hf O O O O O Hf O O Sc O Sc O O O Sc Sc Nb O Nb O O Nb O O O O Sc O Nb O O O Nb O O O O Nb O O O O Sc O", "tags": "000101101000011110101101111000110100010111000001100111101000011001010111222211211122221111112221221122221111221112222112212122111112211121222211111111111111111111111111111111111111", "positions_angstrom": [[9.705, 2.914, 5.52], [5.353, 4.503, 6.931], [2.316, 9.972, 6.045], [6.237, 3.347, 10.714], [0.91, 6.389, 7.861], [9.209, 6.15, 12.204], [3.639, 1.403, 13.552], [0.956, 6.766, 6.262], [1.58, 7.148, 11.896], [6.154, 0.969, 8.127], [7.594, 1.298, 5.958], [10.492, 2.656, 8.671], [0.578, 3.699, 7.575], [7.299, 8.52, 10.435], [4.811, 2.624, 11.093], [1.562, 7.283, 10.28], [1.832, 10.122, 10.571], [9.18, 1.547, 6.297], [5.485, 10.225, 10.358], [6.654, 5.392, 6.552], [1.329, 3.423, 11.786], [1.589, 9.999, 12.157], [1.204, 1.643, 9.048], [-0.044, 9.94, 12.476], [8.055, 6.442, 13.252], [4.75, 1.625, 12.353], [9.515, 4.554, 12.282], [7.882, 5.614, 7.557], [3.874, 9.891, 6.582], [2.011, 6.292, 9.046], [0.116, 6.957, 12.559], [6.373, 6.084, 10.268], [5.508, 2.968, 6.414], [2.448, 5.819, 12.223], [10.183, 0.298, 5.947], [0.75, 9.684, 6.51], [4.953, 0.424, 5.879], [7.624, 7.082, 9.866], [9.308, 1.839, 7.895], [2.442, 4.473, 11.295], [9.827, 0.173, 10.098], [3.904, 3.897, 11.461], [0.666, 5.363, 5.438], [6.073, 1.426, 6.561], [3.725, 6.947, 6.744], [9.153, 5.271, 6.713], [5.13, 4.514, 8.552], [2.161, 4.846, 9.738], [10.228, 3.336, 11.546], [10.303, 4.247, 6.254], [4.221, 5.457, 6.286], [9.937, 3.41, 9.963], [0.81, 0.124, 9.433], [7.837, 0.109, 11.801], [6.322, 4.578, 9.658], [3.804, 10.355, 8.146], [9.652, 1.942, 12.098], [2.442, 7.147, 5.808], [4.506, 8.368, 6.507], [0.769, 9.697, 8.144], [0.193, 8.203, 6.045], [6.585, 9.606, 11.398], [5.997, 9.16, 12.81], [7.91, 7.113, 8.208], [4.909, 0.551, 9.096], [2.213, 8.525, 12.573], [7.689, 4.542, 8.778], [4.255, 1.877, 9.768], [3.37, 6.848, 8.34], [3.355, 2.78, 14.277], [8.936, 6.534, 10.648], [9.385, 0.417, 11.632], [0.658, 6.778, 24.932], [0.649, 2.775, 23.364], [0.658, 5.301, 23.548], [4.156, 1.524, 24.945], [9.092, 1.464, 21.447], [1.208, 9.96, 18.008], [2.407, 5.627, 25.365], [0.81, 1.372, 21.275], [9.401, 9.307, 21.705], [4.567, 2.856, 19.192], [5.905, 4.187, 23.838], [5.908, 0.375, 25.371], [0.654, 1.52, 24.944], [7.654, 10.554, 23.55], [8.058, 5.703, 17.199], [2.986, 1.415, 21.153], [6.305, 1.579, 20.918], [2.97, 9.433, 17.012], [4.036, 3.225, 21.086], [4.137, 9.999, 21.012], [7.656, 6.776, 24.935], [4.152, 8.024, 23.357], [0.656, 10.556, 23.543], [4.898, 4.583, 17.768], [2.404, 2.817, 25.319], [7.651, 2.777, 23.359], [6.782, 1.29, 14.413], [7.796, 10.372, 21.201], [5.908, 8.066, 25.312], [7.655, 1.525, 24.943], [4.157, 10.552, 23.556], [2.406, 4.185, 23.843], [9.364, 4.19, 21.76], [0.594, 10.494, 19.92], [0.704, 2.827, 19.967], [5.018, 5.071, 15.881], [5.905, 9.438, 23.84], [9.405, 9.441, 23.829], [6.163, 1.586, 18.67], [3.203, 8.836, 15.091], [3.889, 5.281, 19.966], [4.156, 6.771, 24.94], [2.399, 8.069, 25.31], [9.398, 2.821, 25.321], [7.651, 8.026, 23.35], [0.558, 4.833, 20.846], [2.318, 4.054, 21.73], [9.407, 5.632, 25.362], [4.155, 5.3, 23.549], [9.686, 0.847, 14.571], [9.406, 8.072, 25.3], [5.492, 6.358, 20.693], [4.152, 2.773, 23.36], [2.404, 9.438, 23.835], [7.711, 10.59, 19.218], [2.962, 3.946, 17.085], [6.255, 5.623, 19.011], [5.959, 9.594, 21.738], [4.87, 8.874, 17.838], [9.407, 0.377, 25.36], [5.906, 5.625, 25.363], [1.395, 6.64, 20.872], [4.384, 8.005, 20.11], [7.75, 3.052, 21.22], [2.401, 0.375, 25.364], [6.793, 8.157, 17.953], [7.655, 5.304, 23.547], [0.658, 8.026, 23.346], [5.903, 2.818, 25.314], [9.404, 4.189, 23.844], [1.565, 4.913, 19.055], [3.957, 6.842, 17.863], [3.276, 4.603, 15.094], [4.639, 10.493, 19.171], [6.118, 9.9, 14.67], [8.35, 3.854, 15.272], [9.644, 7.121, 15.312], [1.162, 4.927, 15.135], [0.716, 8.528, 21.08], [9.822, 9.378, 14.938], [2.514, 6.648, 19.042], [9.454, 5.588, 19.583], [8.128, 6.7, 18.95], [9.122, 8.298, 18.653], [5.882, 4.295, 21.626], [1.434, 3.186, 18.017], [1.851, 8.461, 19.246], [-0.133, 3.46, 17.238], [7.814, 2.926, 19.279], [2.336, 9.453, 21.759], [8.033, 5.864, 15.168], [4.117, 10.618, 14.452], [8.046, 9.623, 17.531], [1.291, 6.79, 17.426], [1.176, 8.775, 15.162], [5.047, 8.511, 15.779], [8.313, 1.928, 15.124], [2.851, 6.842, 14.93], [6.251, 3.15, 17.332], [2.259, 0.719, 12.923], [7.883, 9.28, 15.603], [0.982, 6.656, 15.616], [9.991, 9.89, 16.974], [7.297, 7.195, 20.605], [8.258, 1.5, 16.925], [1.75, 1.356, 17.835], [8.303, 3.705, 17.513], [6.148, 10.498, 17.193]]}, "run_times": ["melt and quench of 2 cells with the learned potential PET-MAD, 64 runs (180 atoms): 2,268 to 5,567 s each on 4 vCPUs (AMD EPYC, Intel Xeon).", "r²SCAN relaxation, 128 runs (180 atoms): 93 to 1,139 s each on 16 vCPUs (AMD EPYC, Intel Xeon).", "HSE06 single point, 4 runs (180 atoms): 490 to 1,133 s each on 16 vCPUs (AMD EPYC, Intel Xeon)."]}